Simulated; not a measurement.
{"formula": "K3Mg20In14", "space_group": "Pm-3m", "property": "electric field gradients and quadrupole couplings", "method": {"name": "r²SCAN", "program": "dft", "known_error": "In our tests on 74 crystals, 83 quadrupole couplings of various elements lay typically 10% from the measured ones, and within 25% four times in five, though small ones can be far off."}, "notes": ["The gradients are for atoms at rest. Vzz is the tensor's principal value of largest size. A coupling is the size of eQVzz/h, for the isotope's tabulated quadrupole moment Q (Stone, IAEA, INDC(NDS)-0833, 2021). A site's number counts its element's sites in the structure's order.", "Spin–orbit coupling is left out, which can move the gradients at and beside In. In our tests it moved some heavy elements' by next to nothing, and Bi's in Bi₂Se₃ by over half."], "caution": "Some of these results are doubtful; see the notes after them.", "values": {"sites": {"K": {"Vzz_1e21_V_per_m2": 0.4, "asymmetry": 0.0, "isotope": "39K", "quadrupole_coupling_size_MHz": 0.587, "highest_NQR_line_MHz": 0.293}, "Mg1": {"Vzz_1e21_V_per_m2": -0.11, "asymmetry": 0.0, "isotope": "25Mg", "quadrupole_coupling_size_MHz": 0.515, "highest_NQR_line_MHz": 0.154}, "Mg2": {"Vzz_1e21_V_per_m2": 0.81, "asymmetry": 0.11, "isotope": "25Mg", "quadrupole_coupling_size_MHz": 3.92, "highest_NQR_line_MHz": 1.17}, "In1": {"Vzz_1e21_V_per_m2": 0.0}, "In2": {"Vzz_1e21_V_per_m2": 0.0}, "In3": {"Vzz_1e21_V_per_m2": 2.97, "asymmetry": 0.2, "Vzz_axis": "along ⟨110⟩", "isotope": "115In", "quadrupole_coupling_size_MHz": 55.4, "highest_NQR_line_MHz": 9.2}}}, "structure": {"cell": {"a": 9.738}, "sites": [["K", "3c", 0, 0.5, 0.5], ["Mg", "8g", 0.3256, 0.3256, 0.3256], ["Mg", "12i", 0, 0.2361, 0.2361], ["In", "1a", 0, 0, 0], ["In", "1b", 0.5, 0.5, 0.5], ["In", "12j", 0.5, 0.1514, 0.1514]], "relaxed_in": "r²SCAN", "starting_structure": "a measured one from the Crystallography Open Database"}, "ground_state": {"method": "r²SCAN", "program": "dft", "energy_above_hull_meV_per_atom": 0, "magnetic_order": "none"}, "notes_on_the_results": {"notes": ["At In3, a coarser mesh of k-points changes the gradient by 7%.", "By Löwdin's projections, In3's p orbital along the axis of Vzz holds 0.92 electrons, and the two across it 1.14 each on average. These counts move charge from anions to cations, so they compare only between sites with like neighbours, and to about 0.03 electron. In our tests such counts followed large changes of a gradient, but not always those of about 10%.", "At K, Mg1 and Mg2, a coarser mesh of k-points may change the gradient by up to a quarter, or by 0.04 × 10²¹ V/m² where it is small."]}, "run_times": {"this_property": ["r²SCAN single point with electric field gradients, 2 runs (37 atoms): 13 s (54 k-points) and 19 s (108 k-points) on 16 vCPUs (AMD EPYC).", "r²SCAN single point (37 atoms, 5×5×5 k-mesh): 24 s on 16 vCPUs (AMD EPYC).", "Together these used 15 vCPU-minutes."]}}